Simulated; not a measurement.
{"formula": "Sr5Sn2Te2", "space_group": "Cmce", "property": "relaxed structure and formation energy", "method": {"name": "r²SCAN+rVV10", "program": "dft"}, "notes": ["A learned potential took the relaxation's first steps, and DFT finished it. No distortion of lower symmetry was looked for, except any that an order of spins or orbitals brings, so the crystal may be unstable against one.", "The values with spin–orbit coupling rest on a further run, with no atom moved. All the others leave it out.", "The hull is built from a list of measured and predicted phases of these elements, in the same method. Most of those were relaxed by a learned potential and then loosely by DFT, which in a few left the potential's cell as it was.", "A label such as Sr1 counts that element's sites, in the structure's order.", "The formation energy is relative to fcc Sr (ferromagnetic in r²SCAN+rVV10, unlike the real metal; the moments lower that metal by about 8 meV per Sr atom), grey Sn and trigonal Te.", "Our list of phases has no other structure of this formula, so none was compared.", "Without spin–orbit coupling, a narrow gap in r²SCAN+rVV10 of a compound of Sb, Te, Hg or Tl can be too wide as well as too narrow."], "structure": {"cell": {"a": 16.917, "b": 8.662, "c": 8.679}, "sites": [["Sr", "4a", 0, 0, 0], ["Sr", "16g", 0.1355, 0.1706, 0.3324], ["Sn", "8f", 0, 0.1219, 0.6219], ["Te", "8d", 0.2048, 0, 0]], "relaxed_in": "r²SCAN+rVV10", "before_relaxation": {"source": "a guess, made by putting other elements into another crystal's structure, and relaxing or resizing it with learned potentials", "space_group": "Cmce", "cell": {"a": 16.918, "b": 8.739, "c": 8.75}, "sites": [["Sr", "4a", 0, 0, 0], ["Sr", "16g", 0.1355, 0.1696, 0.3336], ["Sn", "8f", 0, 0.1224, 0.6227], ["Te", "8d", 0.2038, 0, 0]]}}, "values": {"formation_energy_eV_per_atom": -1.367, "energy_above_hull_meV_per_atom": 0, "cohesive_energy_eV_per_atom": 3.77, "band_gap_eV": 1.06, "gap_is_direct": false, "least_direct_gap_eV": 1.08, "density_g_per_cm3": 4.86, "volume_Å3_per_atom": 35.33, "magnetic_order": "none", "formation_energy_with_spin_orbit_eV_per_atom": -1.364, "band_gap_with_spin_orbit_eV": 1.03, "least_direct_gap_with_spin_orbit_eV": 1.06, "dimensions_of_bonding": 3, "is_polar": false, "nearest_neighbours_Å": {"Sn–Sn": 2.99, "Sr–Te": 3.4, "Sr–Sn": 3.43}, "neighbours": {"Sr1": "4 Sn (2 at 3.44 and 2 at 3.45 Å), 2 Te at 3.47 Å and 8 Sr (4 at 3.94 and 4 at 3.97 Å)", "Sr2": "3 Te (1 at 3.40, 1 at 3.41 and 1 at 3.45 Å), 3 Sn (1 at 3.43 and 2 at 3.44 Å) and 2 Sr at 3.94 and 3.97 Å", "Sn": "1 Sn at 2.99 Å and 8 Sr (2 at 3.43, 5 at 3.44 and 1 at 3.45 Å)", "Te": "7 Sr at 3.40 to 3.47 Å"}, "lowest_mixture_of_other_formulas": [{"formula": "SrTe", "space_group": "Fm-3m", "share_of_atoms": 0.444, "formation_energy_eV_per_atom": -2.04, "structure_is_from": "the Materials Project"}, {"formula": "Sr2Sn", "space_group": "Pnma", "share_of_atoms": 0.333, "formation_energy_eV_per_atom": -0.77, "structure_is_from": "the Materials Project"}, {"formula": "SrSn", "space_group": "Cmcm", "share_of_atoms": 0.222, "formation_energy_eV_per_atom": -0.819, "structure_is_from": "the Materials Project"}], "energy_above_that_mixture_meV_per_atom": -21}, "notes_on_the_results": {"notes": ["Through its 2 Te, Sr1 shares corners with 12 Sr (Sr–Te–Sr 70 to 142°). Through its 3 Te, Sr2 shares edges with 2 Sr, and corners with 14 Sr (Sr–Te–Sr 70 to 144°). That count leaves out Sn.", "The relaxed crystal is itself among the listed phases, one built by analogy with a form of Pr₅Sn₂Te₂.", "No moments survive from a start with parallel spins.", "The band gap is indirect, from the zone-boundary point k = (0.5, 0.5, 0.5) to a point near k = (0, 0.57, 0.42). At their nearest, the two edges' k-points lie 0.20 Å⁻¹ apart. The least direct gap lies at a point near k = (0, 0.56, 0.43). Here k is in the reciprocal axes of the conventional cell."], "on_the_method": {"known_error": "On compounds with a large volume per atom in our tests, it missed measured formation enthalpies by 0.06 eV per atom and volumes by 1.7% on average. Its competing phases and elements may have used any of our builds. Put on one zero, their energies agreed within 0.13 meV per atom in nine of ten, but about one magnetic run in fifty ended in another state."}}, "run_times": {"relaxation_and_ground_state": ["The learned potential PET-MAD, first guess at the structure, which DFT may not use (18 atoms): 10 s on 4 vCPUs (Intel Xeon).", "r²SCAN+rVV10 single point (18 atoms, 3×3×3 k-mesh, spin-polarised): 14 s on 16 vCPUs (AMD EPYC).", "r²SCAN+rVV10 single point (18 atoms, 3×3×3 k-mesh): 13 s on 4 vCPUs (AMD EPYC).", "r²SCAN+rVV10 relaxation, 2 runs (18 atoms): 13 s (72 k-points, 2 steps) and 16 s (3×3×3 k-mesh, 6 steps) on 16 vCPUs (AMD EPYC).", "r²SCAN+rVV10 single point with band energies, 5 runs (18 atoms, 3×3×3 k-mesh): from 12 s (bands at 26 k-points) to 26 s (bands at 48 k-points) on 16 vCPUs (AMD EPYC), summing to 94 s.", "r²SCAN+rVV10+SOC single point with band energies (18 atoms, 3×3×3 k-mesh, bands at 14 k-points): 30 s on 16 vCPUs (AMD EPYC).", "Together these used 46 vCPU-minutes."]}}